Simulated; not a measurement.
{"material": "amorphous ZrSiO₄", "defect": "Bi in place of Zr", "method": "These results are calculated by density functional theory, in the hybrid HSE06 unless a key names another functional. The film is modelled by 6 periodic cells, with no surface, which were chosen from 8 for a low energy, a wide gap and few dangling bonds. First the learned potential PET-MAD-S 1.6 quenched them from the melt at about 70 K/ps, with springs to keep hot anions from pairing. r²SCAN then aged each by keeping whichever of over 100 local disturbances lowered it, and r²SCAN+rVV10 relaxed it to zero stress. Plain r²SCAN then relaxed its atoms once more. Each site is a random Zr atom of a cell. The film only relaxes about the defect, and isn't melted or annealed with it, so an impurity that was there during growth may be bonded otherwise. Our plane-wave PAW DFT code relaxed each charge at fixed volume and spin, first in r²SCAN (500 eV) from distorted starts and from the neighbouring charges' structures, and then in HSE06 (450 eV) from the best of those, at Γ. Spin–orbit coupling and zero-point motion are left out. Charged cells have Kumagai and Oba's correction, and vertical levels that of Gake et al., both in our own code, with the film's dielectric constants from perturbation theory in r²SCAN, at Γ in one to three of its cells.", "known_error": "In our tests, mostly on vacancies, H and main-group guests in oxides and nitrides, a site's thermodynamic level in HSE06 moved by 0.05 eV in VASP at the same structures (root mean square), by 0.2 in a cell four times as large, and by 0.2 with 60% more starts, which moved a mean of six sites by 0.1. Most hardly moved, and a few by 1 eV or more. Those starts moved HSE06's vertical levels by 0.4 eV, and formation energies in both HSE06 and r²SCAN by 0.2, apart from two sites in Si₃N₄. Where we compared them, HSE06's gaps of such cells lay from about 1.5 eV under measured ones (SiO₂ and AlN) to about 1 over (Nb₂O₅), so whether a level near an edge is in a real film's gap isn't settled.", "check_against_measurements": "In HSE06, eleven vertical levels in amorphous oxides were 0.9 eV from measured absorption, photoemission and detrapping energies (root mean square), which misses our bar of 0.6, though an absorption also has the attraction that these leave out. The error in a change was 1.2 eV, against 2.1 for predicting none. HSE06's thermodynamic levels in two silicate glasses failed against redox potentials in melts: under 80% of pairs were in order, and changes were worse than predicting none. A melt compensates each charge and these cells don't, and the errors follow the defect's charge, by about 1 eV for each unit.", "definitions": "A level is the Fermi level at which two relaxed charges are equal in energy, whatever barrier lies between them. A vertical level keeps the atoms of its first charge, and has no attraction between electron and hole. Each method's edges are its own highest filled and lowest empty levels of the same cell with nothing added. They can be tail states, and they and the film's own traps can lie on the miscoordinated atoms that a fast quench leaves. U is the level at which a charge gains an electron less that at which it loses one. It is given only at sites where every carrier is on or beside the defect, and the spin on the Bi changes in both steps with no bond between anions made or broken, so its mean needn't be the difference of the mean levels. A carrier counts as spread if under about half of it lies in a sphere of 15 atoms' volume. So small a cell can't hold a shallow, hydrogen-like state. A state with no unpaired electron is spin-restricted. Each method has its own state of each charge, which is the lowest that it found, except that one with a spread carrier has to be 0.7 eV lower to count, and one with a carrier trapped elsewhere 0.5 eV. Charges that weren't tried can be lower, as the film itself can trap further carriers. A bond is any contact within 0.45 Å of the covalent radii's sum that no third atom bridges at over 80°. Formation energies have the Fermi level at the method's own valence edge, and exchange atoms with rhombohedral Bi and ω-Zr. They leave out what the glass itself gained, where undoing the defect shows a gain. If the Bi held all the change, its formal valence would be the charge plus 4. An atom's spin or share is that in its Voronoi cell.", "charges_tried": ["+1", "0", "−1", "−2"], "site": "1 of 6", "place_angstrom": [4.35, 7.42, 3.09], "bonds_of_the_Zr_that_was_there_in_r2scan": "O at 2.07, O at 2.07, O at 2.07, O at 2.15, O at 2.18, O at 2.21 Å", "the_host_cells_atoms_by_number_of_bonds_in_r2scan": {"O": {"2": 33, "3": 36, "4": 3}, "Si": {"4": 18}, "Zr": {"5": 2, "6": 8, "7": 8}}, "structure_before_relaxing_made_from_the_r2scan_host": {"lattice_angstrom": [[11.084, 0.265, -0.068], [0.266, 10.973, -0.042], [-0.077, -0.032, 11.637]], "positions_angstrom": {"O1": [9.82, 7.13, 3.69], "O2": [6.81, 10.39, -0.11], "O3": [0.65, 6.3, 7.88], "O4": [3.04, 5.74, 3.39], "O5": [5.1, 5.88, 1.93], "O6": [3.77, 9.4, 2.96], "O7": [9.84, 10.8, 1.28], "O8": [6.15, 8.23, 4.03], "O9": [10.54, 1.87, 10.4], "O10": [9.14, 4.56, 3.2], "O11": [3.61, 0.54, 6.44], "O12": [2.41, 5.33, 5.92], "O13": [9.44, 2.36, 5.81], "O14": [3.63, 9.75, 8.67], "O15": [0.62, 1.64, 1.38], "O16": [1.26, 1.11, 7.42], "O17": [5.19, 9.36, 6.3], "O18": [3.4, 1.99, 8.78], "O19": [8.19, 1.02, 10.53], "O20": [6.31, 7.93, 1.06], "O21": [9.7, 0.48, 8.25], "O22": [0.41, 2.14, 4.1], "O23": [9.75, 4.09, 0.67], "O24": [5.47, 8.5, 10.26], "O25": [9.22, 1.44, 3.34], "O26": [6.6, 11.03, 8.93], "O27": [5.15, 2.72, 3.49], "O28": [2.81, 7.47, 1.52], "O29": [5.91, 5.91, 10.99], "O30": [4.7, 3.52, 0.77], "O31": [2.58, 11.62, 3.25], "O32": [2.23, 10.15, 1.15], "O33": [3.21, 5.61, 11.14], "O34": [-0.2, 10.83, 5.17], "O35": [10.44, 7.26, 10.0], "O36": [5.66, 1.77, 10.92], "O37": [8.77, 8.61, 8.5], "O38": [7.02, 0.33, 2.56], "O39": [8.23, 7.01, 6.43], "O40": [6.8, 1.05, 5.56], "O41": [7.72, 5.67, 1.35], "O42": [0.64, 8.27, 0.5], "O43": [2.64, 7.86, 10.18], "O44": [11.5, 5.07, 9.98], "O45": [0.98, 8.96, 3.02], "O46": [5.12, 11.03, 4.19], "O47": [3.79, 7.74, 5.06], "O48": [10.28, 8.83, 6.35], "O49": [7.5, 3.05, 1.66], "O50": [4.28, 0.6, 1.42], "O51": [0.59, 4.91, 3.74], "O52": [8.47, 2.7, 8.61], "O53": [1.67, 10.47, 10.31], "O54": [1.19, 5.09, 0.95], "O55": [7.66, 9.38, 6.22], "O56": [7.71, 4.5, 6.45], "O57": [4.53, 4.56, 9.02], "O58": [5.95, 7.52, 7.99], "O59": [5.62, 3.04, 6.74], "O60": [8.12, 8.2, 10.94], "O61": [3.11, 2.89, 6.31], "O62": [2.38, 3.17, 2.58], "O63": [5.27, 5.6, 5.72], "O64": [3.52, 6.6, 7.83], "O65": [8.94, 9.84, 3.62], "O66": [9.41, 5.48, 8.22], "O67": [10.05, 5.34, 5.6], "O68": [1.21, 8.91, 8.28], "O69": [1.12, 7.1, 4.92], "O70": [1.86, 9.39, 5.95], "O71": [2.33, 3.05, 11.3], "O72": [10.15, 9.88, 10.37], "Si73": [9.38, 8.56, 10.0], "Si74": [1.81, 5.68, 4.46], "Si75": [3.42, 10.78, 2.12], "Si76": [9.24, 1.53, 9.41], "Si77": [8.89, 5.51, 6.68], "Si78": [2.78, 1.64, 7.34], "Si79": [8.79, 8.51, 6.91], "Si80": [10.12, 5.56, 3.99], "Si81": [6.32, 6.26, 0.89], "Si82": [6.64, 0.58, 10.47], "Si83": [10.74, 6.03, 8.91], "Si84": [1.71, 8.65, 1.64], "Si85": [10.19, 1.62, 4.61], "Si86": [8.52, 4.29, 1.71], "Si87": [2.29, 9.29, 9.44], "Si88": [1.38, 1.95, 2.82], "Si89": [8.92, 11.12, 2.53], "Si90": [6.65, 8.75, 11.36], "Zr91": [0.4, 3.31, -0.05], "Zr92": [5.95, 7.39, 5.97], "Zr93": [6.93, 10.21, 4.43], "Zr94": [1.34, 6.52, 11.27], "Zr95": [3.6, 9.84, 5.12], "Zr96": [5.77, 2.05, 1.76], "Zr97": [4.45, 6.58, 9.76], "Zr98": [10.69, 8.82, 4.27], "Zr99": [4.88, 1.88, 5.24], "Zr100": [1.96, 7.36, 6.81], "Zr101": [3.2, 4.63, 1.51], "Zr102": [4.08, 3.05, 10.37], "Zr103": [0.37, 10.51, 7.14], "Zr104": [11.0, 0.06, 11.61], "Zr105": [4.13, 4.61, 6.97], "Zr106": [7.69, 2.56, 6.78], "Zr107": [5.52, 9.49, 8.31], "Bi108": [4.35, 7.42, 3.09]}}, "gap_in_hse06_ev": 5.65, "gap_in_r2scan_ev": 4.43, "levels": [{"charges": "+1/0", "above_valence_edge_in_hse06_ev": 1.38, "below_conduction_edge_in_hse06_ev": 4.27, "above_valence_edge_in_r2scan_ev": 0.52}, {"charges": "0/−1", "above_valence_edge_in_hse06_ev": 1.17, "below_conduction_edge_in_hse06_ev": 4.48, "above_valence_edge_in_r2scan_ev": 0.59}, {"charges": "−1/−2", "above_valence_edge_in_hse06_ev": 5.04, "below_conduction_edge_in_hse06_ev": 0.61, "above_valence_edge_in_r2scan_ev": 4.18}, {"charges": "+1/−1", "above_valence_edge_in_hse06_ev": 1.27, "below_conduction_edge_in_hse06_ev": 4.38, "above_valence_edge_in_r2scan_ev": 0.55}], "vertical_levels": [{"from_charge": "+1", "to_charge": "0", "above_valence_edge_in_hse06_ev": 2.9, "below_conduction_edge_in_hse06_ev": 2.76}, {"from_charge": "0", "to_charge": "+1", "above_valence_edge_in_hse06_ev": 0.11, "below_conduction_edge_in_hse06_ev": 5.54}, {"from_charge": "0", "to_charge": "−1", "above_valence_edge_in_hse06_ev": 2.34, "below_conduction_edge_in_hse06_ev": 3.31}, {"from_charge": "−1", "to_charge": "0", "above_valence_edge_in_hse06_ev": 0.24, "below_conduction_edge_in_hse06_ev": 5.41}, {"from_charge": "−2", "to_charge": "−1", "above_valence_edge_in_hse06_ev": 3.6, "below_conduction_edge_in_hse06_ev": 2.05}], "u_by_charge_in_hse06_ev": {"0": -0.21, "−1": 3.87}, "gained_by_the_glass_itself_in_r2scan_ev": 0.02, "states_in_hse06": [{"charge": "+1", "unpaired_electrons": 0, "lowest_of_the_charges_tried_at_fermi_levels": "below 1.27 eV", "formation_energy_in_r2scan_ev": 7.96, "correction_included_in_hse06_ev": 0.17, "bonds_of_the_added_Bi": "O at 2.06, O at 2.06, O at 2.11, O at 2.12, O at 2.14, O at 2.17 Å", "other_minima": [{"uncorrected_energy_over_this_in_hse06_ev": 0.68, "unpaired_electrons": 2, "carriers": "some trapped elsewhere in the film"}], "unpaired_electrons_tried_in_either_method": [0, 2], "starts": {"HSE06": 4, "r²SCAN": 15}, "largest_force_ev_per_angstrom": 0.016, "relaxed_positions_of_atoms_that_moved_over_0.15_angstrom": {"O42": [0.71, 8.13, 0.53]}}, {"charge": "0", "unpaired_electrons": 1, "carriers": "on or beside the defect", "formation_energy_in_r2scan_ev": 8.48, "bonds_of_the_added_Bi": "O at 2.18, O at 2.19, O at 2.20, O at 2.21, O at 2.27, O at 2.39 Å", "atoms_with_most_spin": [{"atom": "O5", "spin": 0.24, "from_the_added_atom_angstrom": 2.2, "bonds": "Si at 1.66, Bi at 2.18, Zr at 2.31 Å"}, {"atom": "Bi108", "spin": 0.19}, {"atom": "O8", "spin": 0.15, "from_the_added_atom_angstrom": 2.4, "bonds": "Zr at 2.09, Zr at 2.11, Bi at 2.39 Å"}, {"atom": "O47", "spin": 0.14, "from_the_added_atom_angstrom": 2.2, "bonds": "Zr at 2.11, Bi at 2.19, Zr at 2.31, Zr at 2.49 Å"}], "unpaired_electrons_tried_in_either_method": [1], "starts": {"HSE06": 2, "r²SCAN": 15}, "largest_force_ev_per_angstrom": 0.014, "relaxed_positions_of_atoms_that_moved_over_0.15_angstrom": {"O5": [5.11, 5.73, 1.8], "O8": [6.29, 8.31, 4.18]}}, {"charge": "−1", "unpaired_electrons": 0, "carriers": "on or beside the defect", "lowest_of_the_charges_tried_at_fermi_levels": "above 1.27 eV and below 5.04 eV", "formation_energy_in_r2scan_ev": 9.07, "correction_included_in_hse06_ev": 0.07, "bonds_of_the_added_Bi": "O at 2.19, O at 2.21, O at 2.30, O at 2.31, O at 2.50 Å", "unpaired_electrons_tried_in_either_method": [0, 2], "starts": {"HSE06": 2, "r²SCAN": 32}, "largest_force_ev_per_angstrom": 0.028, "relaxed_positions_of_atoms_that_moved_over_0.15_angstrom": {"O5": [5.08, 5.67, 1.69], "O6": [3.6, 9.43, 3.12], "O8": [6.43, 8.31, 4.3], "O17": [5.4, 9.47, 6.38], "O29": [5.96, 5.84, 10.85], "O30": [4.65, 3.36, 0.74], "O47": [3.83, 7.79, 5.41], "O55": [7.94, 9.7, 6.29], "O56": [7.66, 4.62, 6.53], "Si81": [6.33, 6.14, 0.75], "Bi108": [4.42, 7.28, 3.03]}}, {"charge": "−2", "unpaired_electrons": 1, "carriers": "on or beside the defect", "lowest_of_the_charges_tried_at_fermi_levels": "above 5.04 eV", "formation_energy_in_r2scan_ev": 13.26, "correction_included_in_hse06_ev": 0.41, "bonds_of_the_added_Bi": "O at 2.20, O at 2.40, O at 2.41, O at 2.42 Å", "atoms_with_most_spin": [{"atom": "Bi108", "spin": 0.5}], "unpaired_electrons_tried_in_either_method": [1], "starts": {"HSE06": 1, "r²SCAN": 19}, "largest_force_ev_per_angstrom": 0.026, "relaxed_positions_of_atoms_that_moved_over_0.15_angstrom": {"O2": [6.93, 10.28, -0.07], "O5": [5.19, 5.64, 1.7], "O6": [3.5, 9.41, 3.29], "O8": [6.5, 8.33, 4.26], "O17": [5.59, 9.5, 6.34], "O20": [6.5, 7.74, 0.98], "O23": [9.8, 3.9, 0.77], "O28": [2.5, 7.38, 1.44], "O29": [5.99, 5.79, 10.82], "O30": [4.61, 3.35, 0.79], "O36": [5.65, 1.64, 11.0], "O39": [8.2, 7.18, 6.42], "O40": [6.81, 1.21, 5.57], "O41": [7.83, 5.53, 1.17], "O42": [0.6, 8.52, 0.41], "O44": [11.39, 4.98, 9.92], "O45": [0.8, 9.08, 2.94], "O47": [3.82, 7.84, 5.77], "O48": [10.45, 8.72, 6.38], "O50": [4.36, 0.43, 1.62], "O55": [8.13, 9.78, 6.22], "O56": [7.66, 4.64, 6.49], "O58": [5.78, 7.42, 7.99], "O62": [2.24, 3.2, 2.46], "O63": [5.21, 5.49, 5.81], "O64": [3.35, 6.39, 7.98], "O66": [9.36, 5.63, 8.23], "O69": [1.23, 7.18, 4.8], "Si75": [3.42, 10.73, 2.32], "Si77": [8.83, 5.66, 6.7], "Si79": [8.92, 8.61, 6.89], "Si81": [6.41, 6.08, 0.71], "Si90": [6.76, 8.65, 11.34], "Zr93": [7.03, 10.26, 4.57], "Zr94": [1.39, 6.65, 11.35], "Zr95": [3.72, 9.8, 5.33], "Bi108": [4.7, 7.35, 2.99]}}]}